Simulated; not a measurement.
{"formula": "ZnSnP14", "space_group": "Pnma", "property": "point defect", "of": {"defect": "O on P's site", "site": ["P", "8d", 0.1434, 0.0523, 0.1242]}, "method": {"name": "r²SCAN supercell at one k-point, searched from several starting structures in PBEsol, corrected for its size, and set against HSE06's band edges", "program": "VASP 6.6.1, with our DFT code for the band edges and the permittivity, and pydefect 0.10.1 for the correction", "known_error": "Twenty donors' levels were 0.15 eV from measured ones on average, but the seven deeper than 0.1 eV were 0.4 off and the worst 1.4; formation energies were 0.5 eV off for Schottky and Frenkel pairs, nearly all in halides, and a like calculation of neutral oxygen vacancies was 0.8 eV off."}, "notes": ["O₂ is taken as no richer than at 1000 K and 1 bar, and all else is at 0 K.", "Only the nearest neighbours are listed, so longer bonds may be left out.", "The remaining notes are on the crystal's structure and ground state.", "The gap in r²SCAN is typically 20 to 30% too narrow, by our tests."], "structure": {"cell": {"a": 12.928, "b": 9.809, "c": 10.717}, "sites": [["Zn", "4c", 0.1728, 0.25, -0.0061], ["Sn", "4c", 0.3252, 0.25, 0.5936], ["P", "4c", 0.0262, 0.25, 0.8453], ["P", "4c", 0.0951, 0.25, 0.3946], ["P", "4c", 0.3168, 0.25, 0.8468], ["P", "4c", 0.4516, 0.25, 0.2228], ["P", "8d", 0.0239, 0.5776, 0.8521], ["P", "8d", 0.0573, 0.0825, 0.7135], ["P", "8d", 0.0874, 0.5773, 0.4101], ["P", "8d", 0.1434, 0.0523, 0.1242], ["P", "8d", 0.1869, 0.0785, 0.3204]], "relaxed_in": "r²SCAN", "starting_structure": "a calculated one from the Materials Project"}, "values": {"host_band_gap_eV": 1.89, "stable_charges": [1, -1], "transition_levels": [{"charges": "+1/-1", "above_valence_band_eV": 1.19, "below_conduction_band_eV": 0.7}], "formation_energy_with_fermi_level_at_valence_band_top_eV": {"+1": 0.83, "0": 2.16, "-1": 3.21}, "formation_energy_with_fermi_level_in_mid_gap_eV": 1.78, "growth_for_these_energies": {"favours_the_defect": "most", "chemical_potentials_from_elements_at_0_K_eV": {"O": -3.15, "P": -0.01}, "in_equilibrium_with": ["solid Sn₂P₂O₇ from the Materials Project", "solid SnP₂O₇ from the Materials Project", "solid ZnP₂O₆ from the Materials Project"]}, "capture_of_a_carrier": {"charge_before": -1, "captures": "hole", "zero_phonon_line_eV": 1.06, "relaxation_energy_eV": 0.54, "mean_phonon_energy_meV": 16, "huang_rhys_factor": 32.7, "classical_barrier_to_nonradiative_capture_eV": 0.13, "emission_peak_if_radiative_eV": 0.52, "emission_width_at_300_K_eV": 0.4}}, "ground_state": {"method": "r²SCAN", "program": "our DFT code", "energy_above_hull_meV_per_atom": 0, "magnetic_order": "none"}, "notes_on_the_results": {"notes": ["Charges from +1 to −1 were calculated, in a supercell of 64 atoms whose images lie 9.8 Å apart. There, at one mean-value k-point, away from Γ, VASP relaxed 14 defect structures with PBEsol, and then, with r²SCAN, the best at each charge that the defect held. A relaxation stops, often at its first step in the second functional, once it is predicted to gain under 4 meV more in the first or 8 meV in the second, and that gain is counted. One that runs out of steps may have up to 50 meV left. The size correction (after Kumagai and Oba) uses a static permittivity of 9 to 29 by axis. Of three sites it is on the one that is lowest at a charge of +1, by 0.73 and 1.59 eV in PBEsol. Its other charges were started only there, and on another site its levels may differ. Of the nine sites that P has, only three were calculated.", "Aligned by the mean electrostatic potential, HSE06's valence-band top lies 0.26 eV below r²SCAN's, and its conduction-band bottom 0.18 eV above r²SCAN's, whose gap is 1.45 eV with the supercell's settings. These values leave out spin–orbit coupling, which hardly changes the ground state's gap. Unless it is said below, a deep level stays put while those edges move, so its depth changes by that edge's shift.", "The level (+1/−1) takes more than one electron at once (negative U), and there the charge 0 lies 0.13 eV higher.", "At a charge of +1, it has 2 P at 1.68 Å, where P had 2 P at 2.19 Å and 1 Zn at 2.42 Å (of which 1 Zn is now 3.10 Å away), and lies 0.7 Å off the site. At a charge of −1, it has 1 P at 1.56 Å and 1 Zn at 1.99 Å, where P had 2 P at 2.19 Å and 1 Zn at 2.42 Å (of which 1 P is now 3.14 Å away), and lies 1.2 Å off the site.", "At a charge of −1 the defect can capture a hole from the valence-band top, which frees 1.06 eV. The atoms then move, by 6.3 amu^½ Å in mass-weighted distance, and give 0.54 eV to phonons, so the emission peaks at 0.52 eV. Of that relaxation, 0.07 eV is the correction for the cell's size, mostly for the ions' polarisation beyond it. The motion and its forces are only those within the cell. By the forces that set off that motion, the phonons' mean energy is 16 meV, and so the Huang–Rhys factor is 33. That makes the band 0.22 eV wide at half its height in the cold, and 0.40 eV at 300 K. The two states' parabolas cross 0.13 eV up, which is the classical barrier to capture without light. Any error in HSE06's gap passes into these energies. This capture is at the level (0/−1), 1.06 eV above the valence-band top and 0.83 eV below the conduction-band bottom. That isn't among the levels above, since the state at a charge of 0 misses being stable by 0.13 eV where it comes nearest. In that state, with one unpaired electron and 56% of the atoms' spin on one P, it has 1 P at 1.57 Å and 1 Zn at 1.99 Å, where P had 2 P at 2.19 Å and 1 Zn at 2.42 Å (of which 1 P is now 2.95 Å away), and lies 0.7 Å off the site. Stiff modes rule the phonons' mean energy, so the Huang–Rhys factor is a lower bound. In our tests in GaN, this method's emission peaks were 0.15 to 0.9 eV too low."]}, "run_times": {"this_property": ["Our DFT code, r²SCAN single point (64 atoms, 8 k-points): 13 s on 16 vCPUs (AMD EPYC).", "Our DFT code, HSE06 single point with band energies (64 atoms, 4 k-points, bands at 1 k-point): 4.7 min on 32 vCPUs (AMD EPYC).", "Our DFT code, r²SCAN single point with band energies (64 atoms, 3×3×3 k-mesh, bands at 4 k-points): 23 s on 16 vCPUs (AMD EPYC).", "Our DFT code, r²SCAN DFPT Γ-point phonons, permittivity and Born charges with their ground state (64 atoms, 24 k-points, further k-points of its own for the field's response): 15 min on 16 vCPUs (AMD EPYC).", "Our DFT code, r²SCAN DFPT Γ-point phonons with their ground state (64 atoms, 72 k-points): 50 min on 16 vCPUs (AMD EPYC).", "pydefect, finite-size charge corrections, 14 runs: 2 to 4 s each on 4 vCPUs (AMD EPYC), summing to 40 s.", "Its runs, timed or not, include those on the perfect crystal, and any on an element, but not those behind its hull of competing phases."]}}